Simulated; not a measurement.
{"formula": "BaMg4AgIn2", "space_group": "R-3m", "property": "Bader charges", "method": {"name": "r²SCAN, with Bader's analysis of the density", "program": "our DFT code", "known_error": "In our tests on over 100 crystals, our DFT code's and VASP's mean charges of an element differed by 0.01 e in the median, and by about 0.3 e at most, in perchlorates, where our DFT code's match a calculation with all the electrons."}, "notes": ["Sites are numbered by element in the order of the structure's list, and are given only where an element's atoms differ by 0.05 e or more.", "A Bader charge is not an oxidation state: in a salt it's usually smaller, and in an alloy it also counts how the atoms share the space.", "Our own script averages the atoms' charges, and gives any maximum of the density on a bond between two like atoms of a non-metal or metalloid to those atoms.", "Electrons between the atoms, as in an electride, count as an atom's unless the density has a maximum there."], "structure": {"cell": {"a": 4.917, "c": 30.012}, "sites": [["Ba", "3a", 0, 0, 0], ["Mg", "6c", 0, 0, 0.137], ["Mg", "6c", 0, 0, 0.4113], ["Ag", "3b", 0, 0, 0.5], ["In", "6c", 0, 0, 0.2479]], "relaxed_in": "r²SCAN", "starting_structure": "a calculated one from the Alexandria database"}, "values": {"mean_charges_e": {"Ba": 1.1, "Mg": 1.3, "Ag": -2.07, "In": -2.11}, "charges_of_unlike_sites_e": {"Mg1": 1.46, "Mg2": 1.14}, "mean_basin_volumes_Å3": {"Ba": 32.4, "Mg": 10.5, "Ag": 37.8, "In": 48.7}}, "ground_state": {"method": "r²SCAN", "program": "our DFT code", "energy_above_hull_meV_per_atom": 106, "magnetic_order": "none"}, "run_times": {"this_property": ["Our DFT code, r²SCAN single point with Bader charges (8 atoms, 400 k-points): 28 s on 4 vCPUs (Intel Xeon)."]}}